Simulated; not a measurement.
{"formula": "Cs2SnP2Se6", "space_group": "P2_1/c", "property": "the gap and the moments in a hybrid functional", "method": {"name": "a hybrid functional, starting from the crystal as relaxed in r²SCAN+rVV10", "program": "dft", "settings": {"hybrid": "PBE0"}, "run_in": "PBE0", "as_run": ["The DFT code calculated the crystal as relaxed in r²SCAN+rVV10, with no atom moved, in PBE0, which has 25% exact exchange at every range, with the rest of exchange and correlation from PBE."], "in_general": "Bands and any moments are made self-consistent in the hybrid from the ground state's magnetic order, with atoms held and without spin–orbit coupling. The less a crystal screens, the more exact exchange it needs. In our tests against 125 nonmagnetic solids' measured gaps, HSE06 was mostly nearer where PBE0 gave under 5 eV, which averaged 0.5 too wide. PBE0 was nearer above. Beyond 6.5 eV both fell short. The DFT code gives the levels and the moments, and our own scripts find the band edges among them."}, "notes": ["The DFT code calculated the crystal as relaxed in r²SCAN+rVV10, with no atom moved, in PBE0, which has 25% exact exchange at every range, with the rest of exchange and correlation from PBE."], "structure": {"cell": {"a": 10.08, "b": 12.77, "c": 11.274, "beta": 94.26}, "sites": [["Cs", "4e", 0.1093, 0.1628, 0.1012], ["Cs", "4e", 0.3426, 0.6549, 0.8418], ["Sn", "4e", 0.2871, 0.0254, 0.7242], ["P", "4e", 0.0165, 0.0408, 0.4125], ["P", "4e", 0.4684, 0.5797, 0.4648], ["Se", "4e", -0.0038, 0.582, 0.7743], ["Se", "4e", 0.1532, 0.65, 0.1138], ["Se", "4e", 0.2073, 0.1163, 0.4279], ["Se", "4e", 0.2484, 0.564, 0.4421], ["Se", "4e", 0.4621, 0.1976, 0.91], ["Se", "4e", 0.4559, 0.0946, 0.2106]], "relaxed_in": "r²SCAN+rVV10", "starting_structure": "a measured one from the Crystallography Open Database"}, "values": {"band_gap_by_PBE0_in_eV": 3.4}, "notes_on_the_results": {"notes": ["Band gap (PBE0): 3.40 eV, direct, at Γ. r²SCAN+rVV10's own gap is 2.21 eV, and direct."]}, "run_times": {"this_calculation": ["PBE0 single point with band energies (44 atoms, 4 k-points, bands at 7 k-points): 2.2 min on 32 vCPUs (AMD EPYC)."]}}